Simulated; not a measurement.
{"formula": "Ca5V3O12Cl", "space_group": "P6_3/m", "property": "spin–orbit splittings at the band edges", "method": {"name": "r²SCAN with spin–orbit coupling", "program": "dft", "known_error": "In our tests on 11 semiconductors with no atom heavier than tellurium, r²SCAN's split-off energies were typically 5% under the measured ones (in Carrier and Wei, arXiv:cond-mat/0403409), while its gaps are usually too narrow, and its spin splittings have had only one test against measurement (Sakano et al., arXiv:1205.3005)."}, "notes": ["The bands, and so the gap, were made self-consistent with spin–orbit coupling, with no atom moved.", "The crystal has an inversion, which with time reversal keeps every level twofold, so no band's spins are split.", "Coordinates of k are in the reciprocal axes of the conventional cell.", "The remaining notes are on the crystal's structure and ground state.", "In our tests on thirteen oxides of pentavalent V, the gap in r²SCAN was from 13% narrower than the measured one to 30% wider, and more often wider."], "structure": {"cell": {"a": 10.186, "c": 6.669}, "sites": [["Ca", "4f", "1/3", "2/3", 0.0043], ["Ca", "6h", 0.2689, 0.0354, 0.25], ["V", "6h", 0.416, 0.3847, 0.25], ["O", "6h", 0.1551, 0.6392, 0.25], ["O", "6h", 0.5314, 0.1432, 0.25], ["O", "12i", 0.0856, 0.3513, 0.5484], ["Cl", "2b", 0, 0, 0]], "relaxed_in": "r²SCAN", "starting_structure": "a calculated one from the Materials Project"}, "values": {"r²SCAN_gap_without_the_coupling_eV": 4.24, "r²SCAN_gap_with_the_coupling_eV": 4.24, "valence_top_at": "M", "conduction_bottom_at": "near k = (0, 0, 0.33)", "valence_spin_splitting_meV": 0, "valence_spin_splitting_coefficient_α_eV_Å": 0, "conduction_spin_splitting_meV": 0, "conduction_spin_splitting_coefficient_α_eV_Å": 0}, "ground_state": {"method": "r²SCAN", "program": "dft", "energy_above_hull_meV_per_atom": 0, "magnetic_order": "none"}, "notes_on_the_results": {"notes": ["Without the coupling, neither edge is a threefold level that lies clear of the other bands, so no split-off energy is given."]}, "run_times": {"this_property": ["r²SCAN+SOC single point with band energies (42 atoms, 36 k-points, with a search for the band edges over many further k-points): 45 s on 16 vCPUs (AMD EPYC)."]}}